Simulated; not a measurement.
{"material": "amorphous Si₆₀Zn₄₀ oxide", "nominal_atomic_percent": {"O": 61.54, "Si": 23.08, "Zn": 15.38}, "how_its_cells_were_made": "The learned potential PET-MAD-S 1.6 cooled 6 melts of about 100 atoms (starting temperature 3700 to 4300 K) at 81 to 94 K/ps, with its pressure corrected to DFT's, to 45% of their starting temperature, and then to 300 K in a few ps. VASP, in r²SCAN+rVV10 without spin, then relaxed each glass's atoms and volume at 0 K. Springs kept the hot anions from pairing. So fast a quench leaves more disorder than a real glass has, and the composition may really crystallise or unmix.", "cell": "Number 1 of 6. One cell's values scatter about the glass's.", "atoms_in_the_cell": {"O": 61, "Si": 23, "Zn": 15}, "structure": {"method": "A learned potential's quench, last relaxed in r²SCAN+rVV10 by our DFT code.", "cubic_cell_side_angstrom": 11.111, "positions_angstrom": {"O": [[9.1, 6.24, 10.42], [9.89, 5.67, 4.75], [3.7, 5.41, 2.75], [0.08, 3.0, 8.43], [1.74, 3.87, 10.27], [4.24, 9.57, 7.32], [8.06, 6.24, 6.52], [7.09, 10.59, 10.95], [10.8, 1.14, 6.4], [2.51, 10.3, 10.53], [9.31, 9.44, 5.4], [5.14, 1.19, 10.69], [2.7, 7.19, 7.06], [2.19, 1.13, 1.21], [0.98, 1.29, 10.05], [7.52, 5.08, 3.86], [0.24, 8.6, 9.79], [8.8, 1.92, 7.92], [2.97, 7.78, 9.71], [7.01, 1.4, 1.65], [10.36, 8.3, 3.22], [6.03, 4.76, 1.74], [8.54, 4.15, 1.57], [6.97, 3.25, 6.64], [0.58, 9.13, 7.23], [8.44, 4.35, 8.74], [8.39, 1.56, 4.16], [4.81, 8.69, 3.35], [2.57, 1.61, 3.75], [10.5, 3.26, 3.68], [7.06, 7.95, 10.68], [3.99, 4.79, 0.14], [0.18, 10.5, 0.54], [10.05, 3.6, 6.26], [6.71, 9.38, 8.49], [1.74, 7.3, 3.59], [5.98, 0.21, 4.96], [4.92, 9.41, 10.24], [3.96, 2.94, 9.28], [9.41, 8.6, 0.51], [0.8, 8.05, 1.17], [10.49, 3.23, 11.06], [8.08, 7.49, 4.28], [5.09, 7.27, 8.2], [7.86, 9.67, 3.19], [9.28, 8.25, 8.24], [2.76, 10.26, 2.97], [6.37, 8.5, 6.16], [3.58, 8.62, 1.14], [5.13, 10.79, 1.72], [1.62, 3.54, 2.17], [7.91, 6.68, 1.65], [3.29, 5.36, 8.77], [6.63, 2.7, 9.29], [5.14, 1.06, 7.87], [1.13, 4.73, 5.19], [0.1, 5.81, 2.35], [0.02, 6.56, 7.93], [0.49, 11.05, 4.17], [4.11, 2.89, 2.0], [2.72, 10.78, 5.58]], "Si": [[1.47, 0.25, 0.06], [4.44, 4.46, 1.66], [3.52, 6.91, 8.44], [10.9, 8.16, 8.29], [3.27, 4.23, 9.92], [6.11, 0.51, 0.65], [8.41, 7.35, 0.23], [2.1, 0.09, 4.14], [3.44, 9.0, 10.65], [10.68, 4.28, 4.94], [8.32, 6.04, 4.96], [5.2, 1.91, 9.2], [6.52, 9.34, 10.1], [2.61, 2.29, 2.26], [0.53, 2.84, 9.97], [4.1, 9.7, 2.29], [0.44, 7.37, 2.6], [7.65, 3.1, 8.09], [9.0, 8.79, 3.93], [10.96, 8.93, 0.2], [5.55, 8.69, 7.54], [7.48, 5.25, 2.23], [10.24, 2.35, 7.29]], "Zn": [[10.89, 10.37, 6.0], [8.93, 4.32, 10.62], [10.35, 1.42, 4.42], [6.25, 9.3, 4.47], [1.82, 5.11, 3.36], [6.97, 1.7, 5.66], [2.46, 9.16, 6.74], [7.13, 0.31, 3.29], [4.5, 0.19, 6.35], [10.87, 4.02, 1.72], [3.58, 7.26, 3.04], [1.26, 5.99, 6.62], [8.23, 8.36, 6.69], [8.29, 2.61, 2.6], [9.1, 6.09, 8.24]]}}, "density": {"method": "The volume that VASP's r²SCAN+rVV10 gave after the learned potential's quench.", "known_error": "It was 4% from the measured density (root mean square) in 45 oxide glasses and dense films.", "g_per_cm3": 3.15}, "thermal_conductivity": {"method": "Calculated by the harmonic theory of Allen and Feldman, in r²SCAN+rVV10 without spin, by our plane-wave PAW DFT code. That relaxed the cell's atoms again at its volume, to 0.003 eV/Å, and found its force constants by perturbation theory, at 500 eV and Γ. They were interpolated to 4×4×4 wavevectors, with the long-ranged forces of the Born charges. A mode's diffusivity sums its couplings to the others by the heat flux, and we gave that sum's delta function a Gaussian's standard deviation of 1.3 meV, which is four spacings of the lower half of the modes. The modes have Bose–Einstein statistics, and the structure is frozen at every temperature. Anharmonicity, the long free paths of sound waves, any electrons' heat and a film's interfaces are left out.", "known_error": "It usually reads low, and it failed its check on films. For about 55 bulk oxide glasses at room temperature, it gave a median 0.8 of the measured value, and 0.65 to 1.1 for eight in ten. About a quarter of those were measured as diffusivities, which we multiplied by our own heat capacities. For 19 oxide and nitride films the median was 0.8 too, but that range was 0.5 to 1.6, and it predicted the changes between one laboratory's films no better than assuming none. In–Zn and In–Ga–Zn oxides read 0.45 to 0.75, and no oxide of Hf or Zr could be checked. Other temperatures are nearly unchecked, and the cold values can be much lower still, as Si₃N₄'s was at 100 K.", "at_300_k_w_per_m_k": 0.784, "along_x_y_and_z_at_300_k_w_per_m_k": [0.76, 0.869, 0.724], "by_temperature_w_per_m_k": {"100 K": 0.436, "150 K": 0.577, "200 K": 0.67, "250 K": 0.736, "300 K": 0.784, "400 K": 0.851, "500 K": 0.892, "600 K": 0.919}}, "dielectric_response": {"method": "Perturbation theory in r²SCAN+rVV10 by our DFT code, on a shifted 2×2×2 mesh, with the ions' part from the harmonic modes at Γ. One soft mode can dominate that part in a cell.", "known_error": "These weren't themselves checked against measurements. In 356 oxide cells both constants were a median 2% above those of a method in VASP, whose static constant erred by about 25% against measured oxides. That one was 1.6 to 1.8 times too high for five of nine films with much La or Zr, and only 0.4 to 0.6 of the four highest measured constants, those of Nb₂O₅, SrTa₂O₆, LaLuO₃ and a bismuth borate.", "electronic_dielectric_constant": 2.55, "static_dielectric_constant": 5.84, "mean_born_charges_e": {"O": -1.71, "Si": 3.23, "Zn": 1.99}}, "run_times": ["r²SCAN+rVV10 relaxation, perturbation theory with a field and Allen–Feldman sums in our DFT code (99 atoms): 486 s on 16 vCPUs (AMD EPYC)."]}